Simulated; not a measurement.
{"formula": "Y5Rh2Bi", "space_group": "I4/mcm", "property": "electric field gradients and quadrupole couplings", "method": {"name": "r²SCAN", "program": "dft", "known_error": "In our tests on 74 crystals, none a known magnet or with a U, 83 quadrupole couplings lay typically 10% from the measured ones, but small ones can be far off, and in four salts with nearly degenerate d orbitals Fe's Mössbauer splittings were mostly 1.6 to 3 times too large."}, "notes": ["Spin–orbit coupling is left out, which can move the gradients at and beside Bi. In our tests it moved some heavy elements' by next to nothing, and Bi's in Bi₂Se₃ by over half.", "The gradients are those of the magnetic state, whose order, uneven filling of the orbitals or slight distortion can give a site a gradient or an asymmetry that the structure's symmetry forbids."], "caution": "Some of these results are doubtful; see the notes after them.", "structure": {"cell": {"a": 7.767, "c": 13.739}, "sites": [["Y", "4c", 0, 0, 0], ["Y", "16l", 0.156, 0.656, 0.1335], ["Rh", "8h", 0.3593, 0.8593, 0], ["Bi", "4a", 0, 0, 0.25]], "relaxed_in": "r²SCAN", "starting_structure": "a calculated one from the Alexandria database"}, "values": {"sites": null}, "ground_state": {"method": "r²SCAN", "program": "dft", "energy_above_hull_meV_per_atom": 25, "magnetic_order": "ferromagnetic", "kind_of_order_is_decided_in_this_method": false}, "notes_on_the_results": {"notes": ["The gradients are for atoms at rest. Vzz is the tensor's principal value of largest size, in 10²¹ V/m², and η its asymmetry. C_Q is the size of eQVzz/h, for ²⁰⁹Bi, which has spin 9/2 and Q = −422 mb (arXiv:2503.19488). A site's number counts its element's sites in the structure's order. None is given as a value, since a gradient at Bi didn't settle.", "The gradient at Bi didn't settle, since its Vzz of about +0.11 changes by 0.07 on a coarser mesh of k-points.", "Vzz at other sites: Y1 +8.36, Y2 −2.09 (with η = 0.97, so of unsure sign), Rh +4.76.", "At another element's site that isn't called unsure, a coarser mesh of k-points may change the gradient by up to a quarter, or by 0.04 × 10²¹ V/m² where it is small.", "The remaining notes are on the crystal's structure and ground state.", "The magnetic order is undecided, since the lowest states are too close to rank with confidence. DFT often gives a metal weak moments that the real one lacks, so this one's may not be real."]}, "run_times": {"this_property": ["r²SCAN single point with electric field gradients, 2 runs (16 atoms, spin-polarised, 800 eV cutoff): 2.4 min (245 k-points) and 3.1 min (432 k-points) on 16 vCPUs (AMD EPYC)."]}}